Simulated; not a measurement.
{"material": "HfO2 with Zr on 25% of the cation sites, with the dopants filling adjacent cation planes in turn, normal to the polar phase's b axis, stress-free", "series": ["HfO2 with 8 Zr on cation sites, in a cell of 32 formula units, stress-free: the dopants' arrangement changes", "HfO2 with n Zr on cation sites, in a cell of 32 formula units, with the dopants filling adjacent cation planes in turn, normal to the polar phase's b axis, stress-free: the number n changes"], "method": "Plane-wave PAW DFT in our DFT code, with static nuclei, in a neutral periodic cell of 32 formula units, Hf24Zr8O64. Structures were searched with the learned potential PET-MAD, which also proposed the steps, and relaxed on r²SCAN+rVV10's forces at the k-point (¼, ¼, ¼). Values in r²SCAN, PBEsol and LDA are each relaxed again in that functional, on its own lattice, and HSE06's are single points on the r²SCAN+rVV10 structures. Energies, gaps and charges are taken on four k-points that include Γ, after a search for lower electronic states, which also tries spin in the main method, and in the others if the gap is narrow. A gap is between the last filled and the first empty level there, a defect's included. The smooth cutoff is centred at 570 eV, or 510 eV in HSE06. The cell's edges are free and its angles held, but for the monoclinic phase's own. The polar phase's long axis is a, its polar and spacer layers alternate along b, and its polar axis is c. Space groups are those of the pure oxides. Each phase was tested for a plateau by relaxing its atoms further, towards 0.001 eV/Å, and then its cell if they moved, and any fall of over 0.5 meV per formula unit was kept. Coordinations are Hoppe's effective ones, with their weighted bond lengths. The search for the tetragonal phase leans against forms in which Hf and Zr lose their eighth bond, and of two searches for a sevenfold phase, one that keeps it whole is preferred to one that half collapses. Two cells' levels are lined up by the mean electrostatic potential at their O atoms. There is no vibrational, surface or interface energy.", "known_errors": ["The checks against measurements give mean differences, for r²SCAN+rVV10 unless another method is named. Our marks were set beforehand. A value's is in brackets, and changes between compositions or stresses have to be within 50% of their size, with 80% going the right way.", "The polar phase's lattice constants, against measured ones of HfO2 with Ce, Y or Zr and of ZrO2: 0.6% off on 16 values (mark 1%). This met our marks.", "The HSE06 gap, against a film of Hf0.5Zr0.5O2: 6% too high on 1 value (mark 10%). This met our marks.", "The tetragonal phase's energy over the monoclinic's at 0 K, against the heats of that change in hot HfO2 and ZrO2: 28% too high on 2 values (mark 30%); the change is 98% off. This missed our marks.", "Whether the dopants with which one lab found a high remanent polarisation (Y, La, Sr, Ba, Nd, Sm and Er) favour polar over monoclinic HfO2, at 6.25%, more than those with a low one (Al, Ga, In, Mg, Co and Ni): 42 of 42 pairs go the right way. This met our marks. The order within either group wasn't tested.", "Which way HfO2's phases move with more Y, Sr, Ba, Mg or Ce, against experiment: 5 of 6 go the right way. This met our marks. The wrong one is Mg's.", "Other dopants weren't checked, nor the effects of vacancies or strain.", "VASP's r²SCAN+rVV10 differs by 6% on 23 energies (of 36 meV per formula unit on average).", "In undoped crystals, on 33 energies (of 47 meV per formula unit on average), the differences from the RPA are 6% for r²SCAN+rVV10, 33% for r²SCAN, 13% for PBEsol, 35% for LDA and 50% for HSE06.", "A doped cell's stress-free phases are searched twice, the second time harder. So a lower form may remain.", "Another quasi-random arrangement of the dopants changed 84 energies between phases by 24% on average, and 28 meV per formula unit at most."], "energy_over_the_polar_phase_meV_per_formula_unit": {"monoclinic (P2₁/c)": {"r²SCAN+rVV10": -41.3, "r²SCAN": -58.5, "PBEsol": -58.4, "LDA": -46.7, "HSE06": -67.4, "methods_agree_on_the_sign": "yes"}, "antipolar orthorhombic (Pbca)": {"r²SCAN+rVV10": -18.3, "r²SCAN": -14.5, "PBEsol": -15.3, "LDA": -17.2, "HSE06": -12.0, "methods_agree_on_the_sign": "yes"}, "tetragonal (P4₂/nmc)": {"r²SCAN+rVV10": 67.7, "r²SCAN": 69.6, "PBEsol": 63.0, "LDA": 53.7, "HSE06": 65.9, "methods_agree_on_the_sign": "yes"}, "non-polar orthorhombic (Pbcn)": {"r²SCAN+rVV10": 77.1, "r²SCAN": 33.3, "PBEsol": 74.1, "LDA": 133.6, "HSE06": 7.5, "methods_agree_on_the_sign": "yes"}}, "lowest_of_these": {"r²SCAN+rVV10": "monoclinic", "r²SCAN": "monoclinic", "PBEsol": "monoclinic", "LDA": "monoclinic", "HSE06": "monoclinic"}, "changes": {"from": "HfO2 with Zr on 25% of the cation sites, stress-free", "the polar phase's own energy, in meV per formula unit": {"r²SCAN+rVV10": -0.1, "r²SCAN": -0.1, "PBEsol": 0.0, "LDA": -0.1, "HSE06": 0.1, "methods_agree_on_the_sign": "too close to tell"}, "the monoclinic (P2₁/c) phase's energy over the polar phase's, in meV per formula unit": {"r²SCAN+rVV10": 0.1, "r²SCAN": 0.2, "PBEsol": 0.1, "LDA": 0.1, "HSE06": 0.1, "methods_agree_on_the_sign": "too close to tell"}, "the antipolar orthorhombic (Pbca) phase's energy over the polar phase's, in meV per formula unit": {"r²SCAN+rVV10": 0.0, "r²SCAN": 0.0, "PBEsol": 0.0, "LDA": 0.0, "HSE06": -0.1, "methods_agree_on_the_sign": "too close to tell"}, "the tetragonal (P4₂/nmc) phase's energy over the polar phase's, in meV per formula unit": {"r²SCAN+rVV10": 0.2, "r²SCAN": 0.1, "PBEsol": 0.1, "LDA": 0.0, "HSE06": 0.3, "methods_agree_on_the_sign": "too close to tell"}, "the non-polar orthorhombic (Pbcn) phase's energy over the polar phase's, in meV per formula unit": {"r²SCAN+rVV10": -0.4, "r²SCAN": -0.5, "PBEsol": -0.2, "LDA": -0.4, "HSE06": 0.1, "methods_agree_on_the_sign": "too close to tell"}, "the polar phase's gap, in eV": {"r²SCAN+rVV10": -0.01, "r²SCAN": -0.02, "PBEsol": 0.0, "LDA": 0.01, "HSE06": 0.0, "methods_agree_on_the_sign": "too close to tell"}, "the polar phase's last filled and first empty levels, in eV": {"HSE06": [0.0, -0.01]}}, "phases": {"polar orthorhombic (Pca2₁)": {"search": "PET-MAD relaxed 3 starts, of which 3 kept this phase, and r²SCAN+rVV10 refined 2.", "r²SCAN+rVV10": {"a_b_c_A": [5.24, 5.03, 5.053], "volume_per_cation_site_A3": 33.29, "by_element": {"Zr": {"coordination": 6.8, "bond_A": 2.145, "bader_charge_e": 2.69}, "Hf": {"coordination": 6.8, "bond_A": 2.132, "bader_charge_e": 2.73}, "O": {"coordination": 3.4, "bond_A": 2.134, "bader_charge_e": -1.36}}, "mean_anion_shifts_from_fluorite_A": {"tetragonal_along_a": 0.352, "polar_along_c": 0.287, "antipolar_along_c": 0.284}, "rms_shift_from_the_pure_phase_A": 0.03}, "r²SCAN": {"a_b_c_A": [5.256, 5.04, 5.069]}, "PBEsol": {"a_b_c_A": [5.235, 5.026, 5.049]}, "LDA": {"a_b_c_A": [5.19, 4.987, 5.005]}, "gap_eV": {"r²SCAN+rVV10": 4.66, "r²SCAN": 4.65, "PBEsol": 4.12, "LDA": 4.15, "HSE06": 5.82}}, "monoclinic (P2₁/c)": {"search": "PET-MAD relaxed 3 starts, of which 3 kept this phase, and r²SCAN+rVV10 refined 2.", "r²SCAN+rVV10": {"a_b_c_A": [5.267, 5.1, 5.196], "angles_deg": [90.0, 90.0, 99.2], "volume_per_cation_site_A3": 34.44, "by_element": {"Zr": {"coordination": 6.7, "bond_A": 2.139, "bader_charge_e": 2.68}, "Hf": {"coordination": 6.7, "bond_A": 2.127, "bader_charge_e": 2.72}, "O": {"coordination": 3.4, "bond_A": 2.131, "bader_charge_e": -1.36}}}, "r²SCAN": {"a_b_c_A": [5.303, 5.124, 5.192], "angles_deg": [90.0, 90.0, 99.5]}, "PBEsol": {"a_b_c_A": [5.28, 5.107, 5.182], "angles_deg": [90.0, 90.0, 99.6]}, "LDA": {"a_b_c_A": [5.22, 5.057, 5.152], "angles_deg": [90.0, 90.0, 99.5]}, "gap_eV": {"r²SCAN+rVV10": 4.43, "r²SCAN": 4.43, "PBEsol": 3.84, "LDA": 3.83, "HSE06": 5.54}, "last_filled_and_first_empty_levels'_shifts_from_the_polar_phase_eV": {"HSE06": [0.04, -0.24]}}, "antipolar orthorhombic (Pbca)": {"search": "PET-MAD relaxed 3 starts, of which 3 kept this phase, and r²SCAN+rVV10 refined 2.", "r²SCAN+rVV10": {"a_b_c_A": [5.229, 5.002, 5.056], "volume_per_cation_site_A3": 33.06, "by_element": {"Zr": {"coordination": 6.8, "bond_A": 2.147, "bader_charge_e": 2.69}, "Hf": {"coordination": 6.9, "bond_A": 2.135, "bader_charge_e": 2.73}, "O": {"coordination": 3.5, "bond_A": 2.136, "bader_charge_e": -1.36}}}, "r²SCAN": {"a_b_c_A": [5.239, 5.016, 5.071]}, "PBEsol": {"a_b_c_A": [5.225, 4.999, 5.052]}, "LDA": {"a_b_c_A": [5.185, 4.958, 5.008]}, "gap_eV": {"r²SCAN+rVV10": 4.69, "r²SCAN": 4.66, "PBEsol": 4.11, "LDA": 4.13, "HSE06": 5.84}, "last_filled_and_first_empty_levels'_shifts_from_the_polar_phase_eV": {"HSE06": [-0.12, -0.1]}}, "tetragonal (P4₂/nmc)": {"search": "PET-MAD relaxed 3 starts, of which 3 kept this phase, and r²SCAN+rVV10 refined 2.", "r²SCAN+rVV10": {"a_b_c_A": [5.184, 5.055, 5.055], "volume_per_cation_site_A3": 33.11, "by_element": {"Zr": {"coordination": 6.8, "bond_A": 2.158, "bader_charge_e": 2.7}, "Hf": {"coordination": 6.6, "bond_A": 2.138, "bader_charge_e": 2.74}, "O": {"coordination": 3.3, "bond_A": 2.143, "bader_charge_e": -1.36}}, "rms_shift_from_the_pure_phase_A": 0.01, "share_of_Hf_and_Zr_with_eight_bonds_of_those_that_vacancies_allow": 1}, "r²SCAN": {"a_b_c_A": [5.207, 5.066, 5.067]}, "PBEsol": {"a_b_c_A": [5.171, 5.051, 5.051]}, "LDA": {"a_b_c_A": [5.104, 5.01, 5.011]}, "gap_eV": {"r²SCAN+rVV10": 4.98, "r²SCAN": 5.0, "PBEsol": 4.38, "LDA": 4.29, "HSE06": 6.12}, "last_filled_and_first_empty_levels'_shifts_from_the_polar_phase_eV": {"HSE06": [-0.19, 0.12]}}, "non-polar orthorhombic (Pbcn)": {"search": "PET-MAD relaxed 3 starts, of which 3 kept this phase, and r²SCAN+rVV10 refined 2.", "r²SCAN+rVV10": {"a_b_c_A": [5.708, 4.924, 5.206], "volume_per_cation_site_A3": 36.58, "by_element": {"Zr": {"coordination": 5.8, "bond_A": 2.098, "bader_charge_e": 2.71}, "Hf": {"coordination": 5.8, "bond_A": 2.081, "bader_charge_e": 2.74}, "O": {"coordination": 2.9, "bond_A": 2.085, "bader_charge_e": -1.37}}}, "r²SCAN": {"a_b_c_A": [5.738, 4.924, 5.226]}, "PBEsol": {"a_b_c_A": [5.708, 4.924, 5.2]}, "LDA": {"a_b_c_A": [5.629, 4.907, 5.146]}, "gap_eV": {"r²SCAN+rVV10": 5.26, "r²SCAN": 5.2, "PBEsol": 4.66, "LDA": 4.76, "HSE06": 6.39}, "last_filled_and_first_empty_levels'_shifts_from_the_polar_phase_eV": {"HSE06": [-0.42, 0.16]}}}, "r²SCAN+rVV10_structure_of_the_polar_phase": {"cell_A": [[10.481, 0.0, 0.0], [0.0, 10.059, 0.0], [0.0, 0.0, 10.106]], "fractional_positions": {"Zr": "0.0155 0.0086 0.9999; 0.0155 0.0086 0.4999; 0.2344 0.0085 0.2499; 0.2344 0.0085 0.7499; 0.5155 0.0086 0.9999; 0.5155 0.0086 0.4999; 0.7344 0.0085 0.2499; 0.7344 0.0085 0.7499", "Hf": "0.9840 0.2422 0.2507; 0.9840 0.2422 0.7507; 0.0163 0.5089 0.9998; 0.0163 0.5089 0.4998; 0.9837 0.7403 0.2495; 0.9837 0.7403 0.7495; 0.2661 0.2423 0.0007; 0.2661 0.2423 0.5007; 0.2336 0.5088 0.2498; 0.2336 0.5088 0.7498; 0.2663 0.7404 0.9995; 0.2663 0.7404 0.4995; 0.4840 0.2422 0.2507; 0.4840 0.2422 0.7507; 0.5163 0.5089 0.9998; 0.5163 0.5089 0.4998; 0.4837 0.7403 0.2495; 0.4837 0.7403 0.7495; 0.7661 0.2423 0.0007; 0.7661 0.2423 0.5007; 0.7336 0.5088 0.2498; 0.7336 0.5088 0.7498; 0.7663 0.7404 0.9995; 0.7663 0.7404 0.4995", "O": "0.1332 0.1464 0.1260; 0.1169 0.1464 0.3760; 0.1332 0.1464 0.6260; 0.1169 0.1464 0.8760; 0.0659 0.4115 0.1812; 0.1840 0.4115 0.4313; 0.0659 0.4115 0.6812; 0.1840 0.4115 0.9313; 0.1330 0.6453 0.1250; 0.1170 0.6453 0.3750; 0.1330 0.6453 0.6250; 0.1170 0.6453 0.8750; 0.0651 0.9108 0.1833; 0.1848 0.9107 0.4334; 0.0651 0.9108 0.6833; 0.1848 0.9107 0.9334; 0.3834 0.1073 0.1256; 0.3665 0.1073 0.3757; 0.3834 0.1073 0.6256; 0.3665 0.1073 0.8757; 0.3162 0.3404 0.1815; 0.4338 0.3403 0.4314; 0.3162 0.3404 0.6815; 0.4338 0.3404 0.9314; 0.3829 0.6048 0.1243; 0.3671 0.6048 0.3743; 0.3829 0.6048 0.6243; 0.3671 0.6048 0.8743; 0.3163 0.8385 0.1800; 0.4337 0.8385 0.4300; 0.3163 0.8385 0.6800; 0.4337 0.8385 0.9300; 0.6332 0.1464 0.1260; 0.6169 0.1464 0.3760; 0.6332 0.1464 0.6260; 0.6169 0.1464 0.8760; 0.5659 0.4115 0.1812; 0.6840 0.4115 0.4313; 0.5659 0.4115 0.6812; 0.6840 0.4115 0.9313; 0.6330 0.6453 0.1250; 0.6170 0.6453 0.3750; 0.6330 0.6453 0.6250; 0.6170 0.6453 0.8750; 0.5651 0.9108 0.1833; 0.6849 0.9107 0.4334; 0.5651 0.9108 0.6833; 0.6848 0.9107 0.9334; 0.8834 0.1073 0.1257; 0.8665 0.1073 0.3756; 0.8834 0.1073 0.6256; 0.8665 0.1073 0.8757; 0.8162 0.3404 0.1815; 0.9338 0.3403 0.4314; 0.8162 0.3404 0.6815; 0.9338 0.3403 0.9314; 0.8829 0.6048 0.1243; 0.8671 0.6048 0.3743; 0.8829 0.6048 0.6243; 0.8671 0.6048 0.8743; 0.8163 0.8385 0.1800; 0.9337 0.8385 0.4300; 0.8163 0.8385 0.6800; 0.9337 0.8385 0.9300"}}, "run_times": ["one phase's search with PET-MAD, and its r²SCAN+rVV10 relaxations in our DFT code, 10 runs (96 atoms): 59 to 149 s each on 8 vCPUs (AMD EPYC, Intel Xeon).", "tighter r²SCAN+rVV10 relaxations of the phases in our DFT code, 5 runs (96 atoms): 68 to 160 s each on 8 vCPUs (AMD EPYC, Intel Xeon).", "r²SCAN+rVV10 single points in our DFT code, with a search for lower electronic states and Bader charges (96 atoms): 4,768 s on 8 vCPUs (Intel Xeon).", "the phases, bands and saddle relaxed again in r²SCAN, in our DFT code, with steps from PET-MAD (96 atoms): 1,954 s on 8 vCPUs (AMD EPYC).", "tighter r²SCAN relaxations of the phases in our DFT code (96 atoms): 868 s on 8 vCPUs (Intel Xeon).", "r²SCAN single points in our DFT code, with a search for lower electronic states (96 atoms): 1,548 s on 8 vCPUs (Intel Xeon).", "the phases, bands and saddle relaxed again in PBEsol, in our DFT code, with steps from PET-MAD (96 atoms): 1,845 s on 8 vCPUs (Intel Xeon).", "tighter PBEsol relaxations of the phases in our DFT code (96 atoms): 200 s on 8 vCPUs (AMD EPYC).", "PBEsol single points in our DFT code, with a search for lower electronic states (96 atoms): 295 s on 8 vCPUs (Intel Xeon).", "the phases, bands and saddle relaxed again in LDA, in our DFT code, with steps from PET-MAD (96 atoms): 1,485 s on 8 vCPUs (AMD EPYC).", "tighter LDA relaxations of the phases in our DFT code (96 atoms): 225 s on 8 vCPUs (Intel Xeon).", "LDA single points in our DFT code, with a search for lower electronic states (96 atoms): 167 s on 8 vCPUs (AMD EPYC).", "HSE06 single points in our DFT code, with a search for lower electronic states (96 atoms): 2,985 s on 16 vCPUs (Intel Xeon).", "r²SCAN+rVV10 single points in our DFT code, with a search for lower electronic states (96 atoms): 532 s on 8 vCPUs (Intel Xeon).", "HSE06 single points in our DFT code, with a search for lower electronic states (96 atoms): 87 s on one H100."]}